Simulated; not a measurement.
{"conductor": "NiAl (CsCl type)", "boundary": "Σ3 (44-5)/(-2-27)[1-10] asymmetric tilt boundary", "disorientation_deg": 60.0, "series": ["The resistance of grain boundaries in NiAl (CsCl type): the misorientation of the (111) twin, on other planes through [1-10]", "The resistance of the Σ3 (44-5)/(-2-27)[1-10] asymmetric tilt boundary in cubic conductors"], "method": "Landauer transmission at zero bias between two semi-infinite perfect crystals, from plane-wave PAW DFT in our DFT code, in r²SCAN, PBEsol and LAK (the meta-GGA of Lebeda, Aschebrock and Kümmel), all on one structure. The junction's potential comes from a slab of 260 atoms, with about 15 Å or more of each crystal, k-points that span 57 Å or more, Fermi–Dirac occupations at 300 K and no search for lower electronic states. Each crystal's potential comes from a bulk run of its own. The plane waves fade out smoothly around 480 eV in r²SCAN, 360 eV in PBEsol and 570 eV in LAK. The conductance per area, G, is averaged over the electrons' energies at 300 K, with the atoms at rest, and is summed over 341 inequivalent k-points in r²SCAN, which the program refined. With G₁ and G₂ the perfect crystals' ballistic conductances, the specific resistance is 1/G − (1/G₁ + 1/G₂)/2, a formula that takes the arriving electrons' directions to be randomised. 1 fΩ m² is 10⁻¹⁵ Ω m². In r²SCAN, PBEsol and LAK we left out the program's second self-consistent run, at 300 K and on refined k-points.", "structure_found_by": "The clean boundary is flat, ordered and at 0 K. 1,994 trials on interatomic potentials, ranked by the learned potential PET-MAD, proposed its forms, at the crystal's own composition. r²SCAN relaxed the best in a periodic bicrystal, whose boundaries are about 13 Å apart, and this is the lowest that ended soundly, or the simplest that ties with it. It was then set between two perfect crystals at r²SCAN's lattice, which were held at the offset of that bicrystal's grains, and r²SCAN relaxed the 19 Å between them again, in a slab with about 7 Å or more of each.", "tests": "On 15 ordered grain boundaries in 11 conductors, 25 Å of each crystal in the slab changed the resistance by at most 0.5%. Relaxing a region about 10 Å thicker around each of those boundaries changed its resistance by at most 2%. As a second code, SIESTA with TBtrans repeated 200 of our smaller ordered boundaries in PBEsol, on the same structures and by the same formula. Of those, 95 had a guest, and 183 were drawn at random. It gave no result on 2 more. Our DFT code's whole resistance differed from SIESTA's by a median 1.3%, and by at most 20%.", "lab_check": "We found no usable measurement of the resistance of a boundary or fault in such a compound. On elemental metals' clean boundaries this method missed its lab check, as in earlier studies, since real polycrystals resisted up to several times as much.", "results": {"r²SCAN": {"specific_resistance_fOhm_m2": 0.431, "conductance_per_fOhm_m2": 0.7191, "perfect_crystal's_ballistic_conductance_per_fOhm_m2": {"lower grain": 1.08, "upper grain": 1.01}, "percent_of_channels_reflected": {"lower grain": 33.1, "upper grain": 28.8}, "percent_that_must_reflect_for_want_of_a_channel_at_the_same_wavevector_of_this_cell": {"lower grain": 11.0, "upper grain": 6.0}, "program's_estimate_of_the_k_sum's_error_in_the_conductance_percent": 0.5}, "PBEsol": {"specific_resistance_fOhm_m2": 0.413, "conductance_per_fOhm_m2": 0.7306, "perfect_crystal's_ballistic_conductance_per_fOhm_m2": {"lower grain": 1.08, "upper grain": 1.02}, "percent_of_channels_reflected": {"lower grain": 32.3, "upper grain": 28.1}, "percent_that_must_reflect_for_want_of_a_channel_at_the_same_wavevector_of_this_cell": {"lower grain": 11.0, "upper grain": 6.0}, "program's_estimate_of_the_k_sum's_error_in_the_conductance_percent": 0.5}, "LAK": {"specific_resistance_fOhm_m2": 0.455, "conductance_per_fOhm_m2": 0.706, "perfect_crystal's_ballistic_conductance_per_fOhm_m2": {"lower grain": 1.07, "upper grain": 1.01}, "percent_of_channels_reflected": {"lower grain": 34.3, "upper grain": 30.0}, "percent_that_must_reflect_for_want_of_a_channel_at_the_same_wavevector_of_this_cell": {"lower grain": 11.0, "upper grain": 5.0}, "program's_estimate_of_the_k_sum's_error_in_the_conductance_percent": 0.6}}, "range_across_methods_as_percent_of_their_mean": 9.6, "resistivity_that_one_such_boundary_across_a_line_every_10_nm_would_add_uOhm_cm": {"r²SCAN": 4.31, "PBEsol": 4.13, "LAK": 4.55}, "copper_calculated_likewise": {"boundary": "Σ5 (210)[001] symmetric tilt boundary", "specific_resistance_fOhm_m2": {"r²SCAN": 0.142, "PBEsol": 0.14, "LAK": 0.146}, "this_boundary's_over_that": {"r²SCAN": 3.0, "PBEsol": 2.9, "LAK": 3.1}}, "the_boundary": {"about": "In r²SCAN, for the clean boundary in the periodic bicrystal. A bond joins unlike atoms within 3.1 Å. An atom is disturbed if its neighbours lie, as a root mean square, over a tenth of the shortest bond from their places in either grain.", "lattice_constants_A": [2.864, 2.864, 2.864], "energy_J_m2": 0.575, "excess_volume_A3_per_A2": 0.14, "repeat's_area_A2": 61.9, "the_boundary's_plane_is": "no mirror or glide plane", "disturbed_atoms_per_nm2": 35.5, "net_bonds_missing_per_nm2": 11.3, "shortest_distances_A": {"bicrystal": {"Al–Al": 2.6, "Al–Ni": 2.33, "Ni–Ni": 2.42}, "bulk": {"Al–Al": 2.86, "Al–Ni": 2.48, "Ni–Ni": 2.86}}}, "its_electrons": {"method": "r²SCAN", "percent_reflected_at_0.15_eV_below_the_Fermi_level_at_it_and_0.15_eV_above": [31, 31, 31]}, "structure": {"repeat_in_the_plane_A": [[4.05, 0.0, 0.0], [-2.025, 15.2883, 0.0]], "lower_crystal": {"fills_the_heights_below_A": 3.586, "vectors_A": [[4.05, 0.0, 0.0], [2.025, 15.2883, 0.0], [2.025, 3.4868, 0.3793]], "atoms_A": [["Ni", 1.012, 7.644, 6.715], ["Al", 1.012, 5.23, 7.284]]}, "atoms_between_A": [["Ni", 1.012, 10.334, 3.697], ["Al", 3.037, 4.427, 3.865], ["Ni", -1.012, 13.815, 4.07], ["Al", 1.012, 7.915, 4.248], ["Ni", 3.037, 2.012, 4.433], ["Al", -1.012, 11.404, 4.634], ["Ni", 1.012, 5.496, 4.817], ["Al", 1.012, 14.887, 5.007], ["Ni", -1.012, 8.991, 5.198], ["Al", 1.012, 3.082, 5.384], ["Ni", 1.012, 12.478, 5.584], ["Al", 3.037, 6.578, 5.767], ["Ni", 1.012, 0.672, 5.948], ["Al", 1.012, 10.063, 6.152], ["Ni", 3.037, 4.16, 6.318], ["Al", -1.012, 13.541, 6.545], ["Ni", 1.012, 7.649, 6.711], ["Al", 3.037, 1.745, 6.904], ["Ni", -1.012, 11.128, 7.102], ["Al", 1.012, 5.236, 7.272], ["Ni", 1.012, 14.609, 7.459], ["Al", -1.012, 8.722, 7.682], ["Ni", 1.012, 2.828, 7.842], ["Al", 1.012, 12.207, 8.058], ["Ni", 3.037, 6.315, 8.231], ["Al", 1.012, 0.401, 8.406], ["Ni", 1.012, 9.802, 8.599], ["Al", 3.037, 3.886, 8.8], ["Ni", -1.012, 13.268, 9.042], ["Al", 1.012, 7.384, 9.173], ["Ni", 3.037, 1.473, 9.37], ["Al", -1.012, 10.868, 9.605], ["Ni", 1.012, 4.964, 9.711], ["Al", 1.012, 14.35, 9.919], ["Ni", -1.012, 8.435, 10.189], ["Al", 1.012, 2.542, 10.297], ["Ni", 1.012, 11.991, 10.499], ["Al", 3.037, 6.01, 10.703], ["Ni", 1.012, 0.1, 10.857], ["Al", 1.012, 9.563, 11.01], ["Ni", 3.037, 3.605, 11.315], ["Ni", 1.012, 7.105, 11.572], ["Al", -1.012, 12.889, 11.636], ["Al", 3.037, 1.226, 11.824], ["Al", 1.012, 4.716, 12.119], ["Ni", -1.012, 10.38, 12.134], ["Ni", 1.012, 14.205, 12.33], ["Al", -1.012, 7.968, 12.68], ["Ni", 1.012, 2.301, 12.707], ["Ni", 1.012, 11.853, 12.935], ["Al", -1.012, 15.187, 13.24], ["Ni", 3.037, 5.563, 13.259], ["Al", 1.012, 9.631, 13.619], ["Al", 3.037, 3.146, 13.822], ["Ni", 1.012, 7.225, 14.102], ["Al", -1.012, 11.622, 14.246], ["Ni", 3.037, 0.703, 14.383], ["Al", 1.012, 4.869, 14.728], ["Al", 1.012, 13.532, 14.799], ["Ni", -1.012, 9.144, 14.846], ["Ni", 1.012, 2.418, 15.23], ["Al", 3.037, 6.764, 15.408], ["Ni", 1.012, 11.132, 15.567], ["Al", 1.012, 0.052, 15.839], ["Ni", 3.037, 4.34, 15.967], ["Al", 1.012, 8.641, 16.17], ["Ni", -1.012, 12.936, 16.333], ["Al", 3.037, 1.934, 16.526], ["Ni", 1.012, 6.241, 16.737], ["Al", -1.012, 10.526, 16.898], ["Ni", 1.012, 14.766, 17.042], ["Al", 1.012, 3.803, 17.298], ["Ni", -1.012, 8.115, 17.493], ["Al", 1.012, 12.407, 17.657], ["Ni", 1.012, 1.411, 17.859], ["Al", 3.037, 5.691, 18.055], ["Ni", 1.012, 10.001, 18.224], ["Al", -1.012, 14.271, 18.425], ["Ni", 3.037, 3.276, 18.627], ["Al", 1.012, 7.579, 18.819], ["Ni", -1.012, 11.864, 18.982], ["Al", 3.037, 0.849, 19.169], ["Ni", 1.012, 5.157, 19.371], ["Al", -1.012, 9.452, 19.568], ["Ni", 1.012, 13.726, 19.754], ["Al", 1.012, 2.74, 19.95], ["Ni", 3.037, 7.032, 20.141], ["Al", 1.012, 11.32, 20.326], ["Ni", 1.012, 0.328, 20.494], ["Al", 3.037, 4.614, 20.706], ["Ni", 1.012, 8.904, 20.905], ["Al", -1.012, 13.197, 21.081], ["Ni", 3.037, 2.194, 21.278], ["Al", 1.012, 6.487, 21.465], ["Ni", -1.012, 10.782, 21.653], ["Al", 1.012, 15.07, 21.834], ["Ni", 1.012, 4.069, 22.042], ["Al", -1.012, 8.369, 22.222], ["Ni", 1.012, 12.656, 22.423], ["Al", 1.012, 1.656, 22.597], ["Ni", 3.037, 5.951, 22.793], ["Al", 1.012, 10.245, 22.979]], "upper_crystal": {"fills_the_heights_above_A": 23.074, "vectors_A": [[-4.05, 0.0, 0.0], [2.025, -15.2883, 0.0], [2.025, -6.7054, 0.3793]], "atoms_A": [["Ni", -1.012, 20.436, 19.376], ["Al", -1.012, 18.022, 19.945]]}}, "run_times": ["r²SCAN relaxation between two leads, in our DFT code (176 atoms): 171 s on 32 vCPUs (AMD EPYC).", "r²SCAN transmission in our DFT code (260 atoms): 257 s on one H100.", "PBEsol transmission in our DFT code (260 atoms): 201 s on one H100.", "LAK transmission in our DFT code (260 atoms): 303 s on one H100."]}